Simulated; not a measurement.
{"formula": "RbPb2NpCl8", "space_group": "P2/m", "property": "Bader charges", "method": {"name": "r²SCAN+U (U = 1 eV on Np), with Bader's analysis of the density", "program": "our DFT code", "known_error": "In our tests on over 100 crystals, our DFT code's and VASP's mean charges of an element differed by 0.01 e in the median, and by about 0.3 e at most, in perchlorates, where our DFT code's match a calculation with all the electrons."}, "notes": ["A Bader charge is not an oxidation state: in a salt it's usually smaller, and in an alloy it also counts how the atoms share the space.", "Our own script averages the atoms' charges, and gives any maximum of the density on a bond between two like atoms of a non-metal or metalloid to those atoms.", "The values leave out spin–orbit coupling.", "The remaining notes are on the crystal's structure and ground state.", "The ground state's moments on neptunium are the spins alone, without the orbital moments that spin–orbit coupling brings. The real moments on neptunium, and their order, may be quite different, or they may vanish.", "With spin–orbit coupling a gap in r²SCAN+U is usually too narrow, so it needn't be nearer the real one than the gap without.", "r²SCAN+U can choose the wrong magnetic order, or give one to a crystal that really has none."], "caution": "The crystal's structure or ground state is in some doubt; see the notes after the results.", "values": {"mean_charges_e": {"Rb": 0.87, "Pb": 1.37, "Np": 2.13, "Cl": -0.72}, "mean_basin_volumes_Å3": {"Rb": 27.9, "Pb": 25.7, "Np": 21.4, "Cl": 35.9}}, "structure": {"cell": {"a": 6.725, "b": 9.026, "c": 6.701, "beta": 90.71}, "sites": [["Rb", "1a", 0, 0, 0], ["Pb", "2l", 0.5, 0.2467, 0.5], ["Np", "1b", 0, 0.5, 0], ["Cl", "2m", 0.2686, 0, 0.6128], ["Cl", "2n", 0.2449, 0.5, 0.6664], ["Cl", "4o", 0.2495, 0.2837, 0.1478]], "relaxed_in": "r²SCAN+U (U = 1 eV on Np)", "starting_structure": "a calculated one from the Alexandria database"}, "ground_state": {"method": "r²SCAN+U", "program": "our DFT code", "energy_above_hull_meV_per_atom": 69, "magnetic_order": "ferromagnetic", "kind_of_order_is_decided_in_this_method": false}, "notes_on_the_results": {"notes": ["The basins leave out 5% of the cell, where the density is under 0.001 electrons per bohr³.", "The remaining notes are on the crystal's structure and ground state.", "The magnetic order is undecided, since the lowest states are too close to rank with confidence.", "The gap depends on the order: in r²SCAN+U and on the same k-points, another state, with opposed spins and no net moment, has a gap that is 0.06 eV wider."]}, "run_times": {"this_property": ["Our DFT code, r²SCAN+U single point with Bader charges (12 atoms, 96 k-points, spin-polarised): 58 s on 16 vCPUs (Intel Xeon)."]}}